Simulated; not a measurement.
{"formula": "Y4GaSnO", "space_group": "Cmcm", "property": "orbital make-up of the electronic states", "method": {"name": "r²SCAN, with Löwdin's projections of the states", "program": "our DFT code", "known_error": "In our tests on 61 crystals, our DFT code and VASP agreed within 0.05 eV on a centre and 1 point on a share nine times in ten, but another choice of orbitals often changes a share by 10 to 60% of itself, and typically moves a centre by 0.1 eV, or by 0.3 for an early metal's d and 0.7 for a metal's p."}, "notes": ["Our DFT code projects the states on free atoms' orbitals, made orthogonal by Löwdin's method, and our own script averages over energy, so counts and shares are approximate.", "A shell's centre is the mean energy of the middle 80% of its filled states, over all its element's atoms, and its marks are the means around their 10% and 90% points. Its count includes its share of the bonds, so a formally empty shell has one too.", "What a shell has below the lowest energy that is counted, as in the 2s bands of N, O and F, is left out, so its count can be short.", "Energies are from the Fermi level, and states are counted down to −12 eV, or −17 for Ga 4s and Sn 5s. A shell may have gaps between its marks, so its centre is a mean and needn't be a level. Weight in a distant band can pull a mark far out, and the centre too.", "Densities of states are of both spins, and are converged to about 5%, except beside narrow peaks and in dips. Those at the Fermi level are averaged over about 0.1 eV, so beside a steep edge they take in its tail.", "The rest of the states lies in shells that aren't named, such as most elements' outer s, or in no orbital, as between the atoms. Most metals' empty p shells aren't projected on, so their neighbours' counts and shares take in part of that weight.", "The d shell of Y is wide enough to take in part of the neighbours' states, so its weight in the filled states and at the Fermi level can be too high.", "These states are calculated without spin–orbit coupling, which would split Sn 5p."], "caution": "The crystal's structure or ground state is in some doubt; see the notes after the results.", "values": {"filled_shells": {"Y 4d": {"electrons_per_atom": 1.8, "centre_eV": -2.39, "lower_mark_eV": -6.7, "upper_mark_eV": -0.4}, "Ga 4s": {"electrons_per_atom": 1.2, "centre_eV": -6.19, "lower_mark_eV": -6.7, "upper_mark_eV": -4.7}, "Ga 4p": {"electrons_per_atom": 2.7, "centre_eV": -1.52, "lower_mark_eV": -3.0, "upper_mark_eV": -0.7}, "Sn 5s": {"electrons_per_atom": 1.3, "centre_eV": -7.73, "lower_mark_eV": -8.1, "upper_mark_eV": -5.9}, "Sn 5p": {"electrons_per_atom": 3.3, "centre_eV": -2.27, "lower_mark_eV": -3.3, "upper_mark_eV": -1.2}, "O 2p": {"electrons_per_atom": 4.9, "centre_eV": -6.2, "lower_mark_eV": -7.0, "upper_mark_eV": -5.3}}, "states_at_the_fermi_level_per_eV_per_atom": 0.63, "mean_states_per_eV_per_atom_in_ranges_from_the_fermi_level": {"−1.5 to 0 eV": 0.58, "−0.3 to 0 eV": 0.41, "0 to 0.3 eV": 0.6, "0 to 1.5 eV": 0.75}, "shares_at_the_fermi_level_percent": {"Y 4d": 86, "Ga 4p": 4, "Sn 5p": 2, "O 2p": 1, "the rest": 6}, "states_at_the_fermi_level_per_eV_per_atom_of_its_element": {"Y 4d": 0.95, "Ga 4s": 0.011, "Ga 4p": 0.19, "Sn 5s": 0.006, "Sn 5p": 0.088, "O 2p": 0.045}}, "structure": {"cell": {"a": 6.389, "b": 16.525, "c": 6.402}, "sites": [["Y", "4c", 0, 0.064, 0.25], ["Y", "4c", 0, 0.4183, 0.25], ["Y", "8d", 0.25, 0.25, 0], ["Ga", "4c", 0, 0.8822, 0.25], ["Sn", "4c", 0, 0.6099, 0.25], ["O", "4c", 0, 0.2704, 0.25]], "relaxed_in": "r²SCAN", "starting_structure": "a calculated one from the Alexandria database"}, "ground_state": {"method": "r²SCAN", "program": "our DFT code", "energy_above_hull_meV_per_atom": 94, "magnetic_order": "ferromagnetic"}, "notes_on_the_results": {"notes": ["Within 1.5 eV of the Fermi level the density of states, per eV and atom and averaged over about 0.1 eV, is highest (1.16) at −1.35 eV. It stays above half of that from −1.63 to −1.07 eV, which reaches beyond those 1.5 eV. Within 1.5 eV of the Fermi level it is lowest (0.15) at −0.40 eV.", "The remaining notes are on the crystal's structure and ground state.", "DFT often gives a metal weak moments that the real one lacks, so this one's may not be real."]}, "run_times": {"this_property": ["Our DFT code, r²SCAN single point with density of states (14 atoms, 6×6×6 k-mesh, 1,210-point k-mesh for the density of states, spin-polarised): 86 s on 16 vCPUs (AMD EPYC)."]}}